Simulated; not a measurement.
{"formula": "Ba2Au4InSi3", "space_group": "P-4m2", "property": "plasma frequency and Fermi velocity", "method": {"name": "r²SCAN", "program": "The DFT code and BoltzTraP2 26.3.1", "known_error": "In our tests on 28 metals, its plasma frequencies missed the measured ones by 13% in the median and were mostly too high, most of all in the magnets Fe and FeSn, at 1.7 and 2.6 times the measured."}, "notes": ["BoltzTraP2 interpolated the bands from 594 irreducible k-points. The sums over the Fermi surface are at 300 K, without spin–orbit coupling. The plasma frequency is Drude's, unscreened. All electrons are taken to have one mean free path λ, which isn't calculated. Correlations that make electrons heavier are left out."], "structure": {"cell": {"a": 4.567, "c": 10.757}, "sites": [["Ba", "2g", 0, 0.5, 0.2419], ["Au", "1a", 0, 0, 0], ["Au", "1b", 0.5, 0.5, 0], ["Au", "2g", 0, 0.5, 0.6436], ["In", "1c", 0.5, 0.5, 0.5], ["Si", "1d", 0, 0, 0.5], ["Si", "2g", 0, 0.5, 0.8803]], "relaxed_in": "r²SCAN", "starting_structure": "a calculated one from the Alexandria database"}, "values": {"plasma_frequency_eV": 4.93, "rms_fermi_velocity_1e5_m_per_s": 7.03, "resistivity_times_mean_free_path_1e-16_ohm_m2": 14.6, "lowest_plasma_frequency_eV": 4.28, "highest_plasma_frequency_eV": 5.22, "resistivity_times_mean_free_path_along_best_axis_1e-16_ohm_m2": 12.8, "resistivity_times_mean_free_path_along_worst_axis_1e-16_ohm_m2": 20.5}, "ground_state": {"method": "r²SCAN", "program": "dft", "energy_above_hull_meV_per_atom": 61, "magnetic_order": "none"}, "notes_on_the_results": {"notes": ["The plasma frequency is 5.22 eV in the ab plane and 4.28 along c, with a root mean square of 4.93. On their own k-mesh, these sums have 0.42 states per eV and atom at the Fermi level.", "The resistivity times λ is 12.8 × 10⁻¹⁶ Ω m² in the ab plane and 20.5 along c, with a harmonic mean of 14.6."]}, "run_times": {"this_property": ["r²SCAN single point with band energies (10 atoms, 196 k-points, bands at 40 k-points): 25 s on 4 vCPUs (AMD EPYC).", "r²SCAN single point with band energies, 6 runs (10 atoms, 196 k-points): from 14 s (bands at 105 k-points) to 35 s (bands at 320 k-points) on 16 vCPUs (AMD EPYC), summing to 2.5 min.", "BoltzTraP2, band interpolation and Boltzmann transport, 4 runs (10 atoms, 6 bands): from 5 s (40 irreducible k-points) to 9 s (594 irreducible k-points) on 4 vCPUs (Intel Xeon), summing to 28 s.", "Together these used 44 vCPU-minutes."]}}